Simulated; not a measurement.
{"series": "Loss of NH2 from M(NH2)(NMe2)2 as a radical, in the gas", "what_changes": "the central atom, M", "about": "These values are gathered from the members' own records, and the series may have further members that aren't given here. A pair of members is compared in the methods that have both. The methods disagree on it if two put it in opposite orders, each by more than any stated margin, and it's otherwise too close to tell if one is within that margin. Signs are counted likewise. A percentage is null where the mean size is within the margin. Agreement between methods doesn't show that they're right.", "quantities": [{"quantity": "the reaction's enthalpy at 298 K, in kJ/mol", "methods_and_checks": ["Single points, in Gaussian bases, on PBE0-D3(BJ) structures, with shared vibrational and spin–orbit terms. CCSD(T) is in a triple-zeta basis, with MP2's correction to quadruple zeta. A member may never have been made. The check that follows covers only the members that are marked as within it. On 36 measured main-group bond enthalpies (nearly all to H, halogens or alkyls, and none of them to Ga or In), ωB97M-V is off by a mean of 10 kJ/mol (3.1%), and passes the marks that were set beforehand."], "members": [{"member": "B(NH2)(NMe2)2", "ωB97M-V": 523.5, "PBE0-D3(BJ)": 499.0, "r²SCAN-D4": 482.7, "ωB97M(2)": 518.9, "CCSD(T)": 509.2}, {"member": "Al(NH2)(NMe2)2", "ωB97M-V": 459.3, "PBE0-D3(BJ)": 427.8, "r²SCAN-D4": 420.2, "ωB97M(2)": 449.2, "CCSD(T)": 445.1}, {"member": "Ga(NH2)(NMe2)2", "ωB97M-V": 370.2, "PBE0-D3(BJ)": 355.6, "r²SCAN-D4": 340.6, "ωB97M(2)": 374.5, "CCSD(T)": 373.3}, {"member": "In(NH2)(NMe2)2", "note": "The DFT code warned of In(NMe2)2 in CCSD(T) (large singles), so that method's value is less sure.", "ωB97M-V": 298.2, "PBE0-D3(BJ)": 273.3, "r²SCAN-D4": 249.0, "ωB97M(2)": 299.5, "CCSD(T)": 291.4}], "agreement": {"margin": 4.0, "all methods": {"on_each_member's_sign": {"agree": 4, "disagree": 0}, "on_each_pair's_order": {"agree": 6, "disagree": 0}}, "PBE0-D3(BJ) against ωB97M-V": {"on_each_member's_sign": {"agree": 4, "disagree": 0}, "on_each_pair's_order": {"agree": 6, "disagree": 0}, "mean_difference": -23.9, "mean_absolute_difference_as_percent_of_the_mean_size": 5.8, "mean_absolute_difference_in_changes_between_members_as_percent_of_their_mean_size": 6.7}, "r²SCAN-D4 against ωB97M-V": {"on_each_member's_sign": {"agree": 4, "disagree": 0}, "on_each_pair's_order": {"agree": 6, "disagree": 0}, "mean_difference": -39.7, "mean_absolute_difference_as_percent_of_the_mean_size": 9.6, "mean_absolute_difference_in_changes_between_members_as_percent_of_their_mean_size": 7.9}, "ωB97M(2) against ωB97M-V": {"on_each_member's_sign": {"agree": 4, "disagree": 0}, "on_each_pair's_order": {"agree": 6, "disagree": 0}, "mean_difference": -2.28, "mean_absolute_difference_as_percent_of_the_mean_size": 1.2, "mean_absolute_difference_in_changes_between_members_as_percent_of_their_mean_size": 6.4}, "CCSD(T) against ωB97M-V": {"on_each_member's_sign": {"agree": 4, "disagree": 0}, "on_each_pair's_order": {"agree": 6, "disagree": 0}, "mean_difference": -8.05, "mean_absolute_difference_as_percent_of_the_mean_size": 2.3, "mean_absolute_difference_in_changes_between_members_as_percent_of_their_mean_size": 7.8}}}, {"quantity": "the length of the bond that breaks, in Å", "methods_and_checks": ["Relaxed in PBE0-D3(BJ), in the DFT code. On 33 measured gas-phase bond lengths, PBE0-D3(BJ) is off by a mean of 0.009 Å (0.5%), and passes the marks that were set beforehand."], "members": [{"member": "B(NH2)(NMe2)2", "PBE0-D3(BJ)": 1.427}, {"member": "Al(NH2)(NMe2)2", "PBE0-D3(BJ)": 1.772}, {"member": "Ga(NH2)(NMe2)2", "PBE0-D3(BJ)": 1.819}, {"member": "In(NH2)(NMe2)2", "PBE0-D3(BJ)": 2.032}]}]}